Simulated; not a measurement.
{"material": "amorphous SiO₂/largely crystalline HfO₂ with an oxide layer of 50% Rb and 50% Zr", "family": "dipole layers between amorphous silica and largely crystalline hafnia", "design": {"dopant": "Rb", "codopant": "Zr", "share": 50}, "added_cations_1e14_per_cm2": {"Rb": 3.63, "Zr": 3.63}, "method": "Learned potentials made this structure. NEP89 quenched the two films, and PET-MAD relaxed them, and then, with every mass set to 25 u, melted the middle of the stack at 5000 K, held it at 3200 K for 4.5 ps, cooled it to 1400 K in 9 ps and then to 100 K, and relaxed it. r²SCAN at 500 eV (PAW, Γ point, dipole correction) then relaxed it for up to 12 steps, towards 0.12 eV/Å. Atoms tagged 0 stayed where the potentials put them, and those tagged 2 moved as one body. The undoped stacks' and crystalline oxides' values were calculated beforehand in the DFT code, with the same PAW files. A threshold shift is the vacuum step of a blank, which is the same stack with a layer of HfO₂, less this stack's.", "check_against_measurements": "This method missed its check: for six elements, differences between mean shifts were 0.32 V off, where 0.25 was allowed and predicting no change gives 0.44. That supports a large change's direction, and not its size. The other quantities are unchecked. No measured shift was compared for Rb. No measured shift was compared for Zr.", "limits": "There is no silicon channel, gate metal or fixed charge, and the layer was put at the interface by hand. The potentials have no explicit long-range electrostatics. PET-MAD's energies favour large dipoles more than r²SCAN's do, so it probably exaggerates differences between layers. The slab's free faces can set its gap. The melt's height is fixed by an assumed volume for each oxide, which the added thickness mostly repeats.", "note": "This is one small glass. Its step scatters from glass to glass by 0.6 to 1.2 V, depending on the layer, so only the mean of many is a prediction. A state's shares are as the DFT code divides it among the atoms, and another division would give other shares.", "zero_of_the_shifts": "The blank only adds HfO₂ to HfO₂, which should shift nothing, yet its vacuum step lies 0.26 ± 0.05 V from that of the stack with no layer, for an unknown cause. So the zero of these shifts is unsure by about that much, and those from the blank were mostly more negative than the measured ones.", "threshold_shift_of_all_cells_V": {"mean": -1.13, "standard_error": 0.084, "cells": 127, "mean_from_the_stack_with_no_layer": -0.869}, "r2SCAN": {"vacuum_step_hafnia_less_silica_eV": -0.195, "slab_gap_eV": 4.042, "highest_filled_state_shares": {"O": 0.94, "Si": 0.04, "Hf": 0.01, "Zr": 0.01, "Rb": 0.01}, "lowest_empty_state_shares": {"O": 0.65, "Si": 0.23, "Hf": 0.01, "Zr": 0.02, "Rb": 0.1}, "threshold_shift_V": -1.081, "largest_force_left_eV_per_angstrom": 0.1, "dopants": {"Rb": {"effective_coordination_number": 5.89, "oxygen_bond_angstrom": 2.987, "share_of_its_oxygens_on_Si": 0.8, "share_of_its_oxygens_on_Hf": 0.4}, "Zr": {"effective_coordination_number": 4.91, "oxygen_bond_angstrom": 2.06, "share_of_its_oxygens_on_Si": 0.3, "share_of_its_oxygens_on_Hf": 0.75}}, "Si_O_Si_bridges": 42, "oxygens_on_one_Si": 12, "O_O_bonds": 0}, "structure_from_the_learned_potentials": {"cell_angstrom": [10.5, 10.5, 29.0], "elements": "O O O O O O Si O Si Si Si O O O O O Si Si Si O O O O O O Si Si Si O O O Si O O O O Si O O O O Si O O O O Si Si O O Si Si O O Si O O O O O Si Si Si Si O O O Si O O O Si O O Hf O O Hf Hf Hf O O O Hf O O O O Hf O O O Hf O O Hf O O O O Hf O Hf O O Hf O O O O O O Hf Hf Hf O Hf Hf O O O Hf Hf O Hf O O O Hf O Hf O O O O O O O O Hf Hf O O Hf O Zr O Zr O O Zr O Rb O O O Zr O Rb Rb O Rb", "tags": "010001100100101110101101100111011110100001101111011100001100000110101010222211121121122122122121222111221222211122111111122211121211212121222211111111111111111111", "positions_angstrom": [[2.609, 7.785, 8.07], [6.802, 9.839, 9.94], [5.663, 5.964, 8.287], [4.306, 8.141, 6.122], [8.296, 1.01, 5.959], [6.368, 6.51, 12.918], [7.776, 7.307, 13.064], [8.242, 5.737, 7.282], [5.286, 4.387, 8.221], [2.654, 4.352, 16.525], [10.488, 8.053, 6.236], [6.395, 3.799, 7.212], [3.216, 3.061, 11.364], [2.153, 3.563, 5.502], [2.636, 2.354, 8.943], [1.286, 9.828, 9.208], [2.045, 4.294, 11.52], [8.825, 5.439, 5.796], [1.295, 8.218, 8.896], [3.838, 4.085, 7.559], [4.756, 1.122, 10.019], [3.912, 6.84, 13.827], [0.274, 1.742, 5.792], [7.631, 8.523, 14.172], [5.807, 7.072, 15.447], [6.728, 1.001, 6.289], [0.624, 3.317, 6.036], [3.694, 8.45, 13.656], [7.85, 7.347, 9.409], [9.369, 9.745, 10.149], [6.477, 1.127, 7.917], [5.741, 0.209, 9.065], [0.992, 6.923, 12.876], [8.071, 8.227, 11.744], [7.09, 0.598, 13.307], [6.797, 8.0, 7.306], [1.119, 2.998, 9.05], [1.538, 8.068, 5.718], [9.853, 0.628, 7.986], [2.889, 5.972, 6.047], [6.051, 10.086, 5.865], [2.046, 7.147, 11.714], [0.301, 1.762, 9.869], [4.785, 4.361, 5.142], [5.072, 9.336, 13.622], [1.154, 4.183, 10.135], [3.901, 2.525, 9.96], [10.449, 0.223, 9.386], [9.567, 6.902, 5.498], [8.922, 6.272, 13.425], [5.351, 6.187, 14.17], [8.007, 8.774, 10.237], [9.976, 4.324, 5.466], [4.895, 9.647, 8.187], [7.15, 6.618, 8.099], [6.222, 2.207, 5.305], [2.825, 5.73, 11.418], [1.256, 7.511, 10.327], [7.487, 4.775, 5.033], [0.604, 3.731, 7.59], [3.409, 4.463, 6.025], [5.507, 8.925, 6.868], [6.265, 3.812, 5.591], [6.606, 9.862, 14.136], [2.962, 8.456, 12.165], [0.049, 7.833, 7.888], [8.053, 7.6, 17.822], [2.859, 7.511, 6.487], [5.093, 3.627, 9.634], [9.984, 9.557, 5.887], [6.497, 10.072, 15.766], [9.77, 0.587, 6.38], [8.916, 3.552, 21.953], [1.923, 8.803, 21.96], [7.166, 10.216, 22.438], [3.666, 1.157, 23.967], [0.018, 7.452, 19.692], [0.207, 0.543, 18.415], [1.816, 3.309, 19.819], [5.418, 2.304, 23.541], [2.198, 7.29, 17.983], [5.371, 4.589, 14.399], [3.671, 8.848, 23.918], [0.224, 5.606, 14.235], [3.531, 3.007, 16.169], [1.919, 6.081, 22.15], [7.169, 6.407, 23.962], [3.611, 2.186, 20.128], [7.167, 4.966, 22.437], [1.918, 3.553, 21.956], [0.229, 4.558, 20.357], [5.421, 3.55, 21.954], [3.667, 10.216, 22.442], [3.646, 7.45, 20.1], [8.917, 8.801, 21.956], [7.188, 5.859, 18.644], [0.169, 6.407, 23.965], [5.416, 0.829, 22.153], [7.168, 1.158, 23.963], [8.886, 4.676, 18.35], [8.517, 3.642, 16.575], [5.407, 4.549, 18.406], [8.917, 2.304, 23.538], [3.669, 3.599, 23.912], [2.036, 9.767, 18.336], [1.92, 7.552, 23.542], [1.918, 0.831, 22.152], [0.167, 1.159, 23.965], [3.67, 6.405, 23.963], [6.905, 2.593, 16.055], [7.182, 7.375, 20.162], [3.638, 4.721, 20.289], [0.168, 10.218, 22.441], [3.668, 4.966, 22.436], [8.876, 8.519, 19.771], [3.828, 5.493, 16.572], [5.413, 3.224, 19.916], [3.67, 6.001, 18.621], [7.143, 4.665, 20.326], [2.218, 4.427, 18.128], [7.261, 2.181, 19.95], [5.419, 7.553, 23.538], [1.918, 2.304, 23.54], [0.167, 8.849, 23.916], [5.433, 8.52, 19.9], [3.828, 10.01, 20.285], [8.988, 2.045, 17.897], [8.918, 0.828, 22.15], [1.769, 8.38, 19.815], [5.416, 8.801, 21.954], [7.183, 0.741, 18.576], [5.614, 9.709, 18.193], [5.419, 6.078, 22.148], [0.384, 10.183, 16.488], [7.165, 8.85, 23.913], [5.353, 1.815, 18.294], [7.168, 3.6, 23.914], [7.076, 10.013, 20.27], [0.165, 3.6, 23.912], [0.168, 4.968, 22.438], [8.918, 7.553, 23.541], [8.919, 6.08, 22.151], [0.213, 9.932, 20.211], [9.071, 3.364, 19.866], [9.509, 4.005, 14.963], [5.444, 3.9, 16.335], [8.833, 10.036, 18.392], [3.619, 0.743, 18.715], [7.123, 5.118, 16.654], [1.137, 4.154, 12.823], [1.48, 8.505, 16.401], [0.361, 7.213, 15.499], [1.11, 1.981, 14.856], [2.736, 9.012, 14.852], [5.438, 7.125, 18.244], [1.917, 1.783, 18.243], [6.512, 8.313, 16.745], [1.481, 4.622, 15.524], [4.595, 1.805, 13.523], [10.234, 9.395, 13.346], [0.123, 2.078, 19.912], [7.879, 3.376, 12.796]]}, "structure_after_r2SCAN": {"cell_angstrom": [10.5, 10.5, 29.0], "elements": "O O O O O O Si O Si Si Si O O O O O Si Si Si O O O O O O Si Si Si O O O Si O O O O Si O O O O Si O O O O Si Si O O Si Si O O Si O O O O O Si Si Si Si O O O Si O O O Si O O Hf O O Hf Hf Hf O O O Hf O O O O Hf O O O Hf O O Hf O O O O Hf O Hf O O Hf O O O O O O Hf Hf Hf O Hf Hf O O O Hf Hf O Hf O O O Hf O Hf O O O O O O O O Hf Hf O O Hf O Zr O Zr O O Zr O Rb O O O Zr O Rb Rb O Rb", "tags": "010001100100101110101101100111011110100001101111011100001100000110101010222211121121122122122121222111221222211122111111122211121211212121222211111111111111111111", "positions_angstrom": [[2.609, 7.785, 8.07], [6.82, 9.813, 9.939], [5.663, 5.964, 8.287], [4.306, 8.141, 6.122], [8.296, 1.01, 5.959], [6.468, 6.414, 12.881], [7.865, 7.223, 13.046], [8.242, 5.737, 7.282], [5.286, 4.387, 8.221], [2.793, 4.221, 16.467], [10.488, 8.053, 6.236], [6.395, 3.799, 7.212], [3.251, 3.02, 11.342], [2.153, 3.563, 5.502], [2.66, 2.325, 8.915], [1.291, 9.82, 9.19], [2.104, 4.262, 11.491], [8.825, 5.439, 5.796], [1.296, 8.208, 8.899], [3.838, 4.085, 7.559], [4.78, 1.096, 10.021], [4.009, 6.729, 13.764], [0.274, 1.742, 5.792], [7.717, 8.422, 14.169], [5.903, 6.949, 15.41], [6.728, 1.001, 6.289], [0.624, 3.317, 6.036], [3.795, 8.338, 13.6], [7.86, 7.336, 9.4], [9.38, 9.736, 10.136], [6.477, 1.127, 7.917], [5.764, 0.188, 9.068], [1.076, 6.856, 12.861], [8.135, 8.169, 11.734], [7.159, 0.48, 13.256], [6.797, 8.0, 7.306], [1.144, 2.981, 9.038], [1.538, 8.068, 5.718], [9.853, 0.628, 7.986], [2.889, 5.972, 6.047], [6.051, 10.086, 5.865], [2.1, 7.097, 11.681], [0.33, 1.75, 9.856], [4.785, 4.361, 5.142], [5.174, 9.212, 13.547], [1.199, 4.165, 10.116], [3.922, 2.492, 9.94], [10.458, 0.216, 9.382], [9.567, 6.902, 5.498], [9.029, 6.212, 13.409], [5.447, 6.082, 14.13], [8.032, 8.753, 10.248], [9.976, 4.324, 5.466], [4.895, 9.647, 8.187], [7.15, 6.618, 8.099], [6.222, 2.207, 5.305], [2.882, 5.692, 11.35], [1.27, 7.491, 10.322], [7.487, 4.775, 5.033], [0.604, 3.731, 7.59], [3.409, 4.463, 6.025], [5.507, 8.925, 6.868], [6.265, 3.812, 5.591], [6.68, 9.755, 14.105], [3.049, 8.379, 12.118], [0.049, 7.833, 7.888], [8.212, 7.463, 17.765], [2.859, 7.511, 6.487], [5.111, 3.595, 9.612], [9.984, 9.557, 5.887], [6.544, 9.954, 15.724], [9.77, 0.587, 6.38], [9.098, 3.366, 21.903], [2.105, 8.618, 21.91], [7.348, 10.031, 22.388], [3.848, 0.972, 23.917], [0.199, 7.305, 19.637], [0.388, 0.378, 18.38], [1.992, 3.136, 19.767], [5.6, 2.118, 23.491], [2.378, 7.144, 17.942], [5.47, 4.482, 14.334], [3.854, 8.663, 23.868], [0.33, 5.513, 14.222], [3.664, 2.879, 16.084], [2.102, 5.896, 22.1], [7.351, 6.222, 23.912], [3.793, 2.005, 20.079], [7.35, 4.781, 22.387], [2.101, 3.368, 21.906], [0.405, 4.379, 20.295], [5.603, 3.364, 21.904], [3.85, 10.03, 22.392], [3.826, 7.266, 20.06], [9.1, 8.615, 21.906], [7.351, 5.701, 18.586], [0.352, 6.222, 23.915], [5.599, 0.644, 22.103], [7.351, 0.973, 23.913], [9.039, 4.529, 18.285], [8.643, 3.504, 16.51], [5.57, 4.393, 18.345], [9.099, 2.119, 23.488], [3.852, 3.413, 23.862], [2.197, 9.61, 18.28], [2.102, 7.367, 23.492], [2.101, 0.645, 22.102], [0.35, 0.973, 23.915], [3.852, 6.22, 23.913], [7.045, 2.499, 15.888], [7.358, 7.2, 20.107], [3.815, 4.538, 20.232], [0.35, 10.032, 22.391], [3.851, 4.781, 22.387], [9.046, 8.357, 19.726], [3.972, 5.356, 16.512], [5.583, 3.064, 19.864], [3.839, 5.84, 18.576], [7.313, 4.499, 20.264], [2.387, 4.269, 18.074], [7.43, 2.012, 19.94], [5.601, 7.368, 23.488], [2.1, 2.118, 23.49], [0.35, 8.664, 23.866], [5.607, 8.344, 19.856], [3.992, 9.825, 20.223], [9.084, 1.904, 17.84], [9.1, 0.642, 22.1], [1.954, 8.223, 19.777], [5.599, 8.616, 21.904], [7.366, 0.584, 18.57], [5.806, 9.55, 18.163], [5.601, 5.893, 22.098], [0.542, 10.044, 16.436], [7.348, 8.664, 23.863], [5.545, 1.666, 18.24], [7.35, 3.415, 23.865], [7.263, 9.83, 20.233], [0.348, 3.415, 23.862], [0.35, 4.783, 22.388], [9.101, 7.368, 23.492], [9.101, 5.894, 22.101], [0.408, 9.772, 20.168], [9.234, 3.214, 19.808], [9.63, 3.895, 14.901], [5.582, 3.766, 16.27], [9.018, 9.889, 18.357], [3.804, 0.581, 18.662], [7.265, 4.987, 16.587], [1.219, 4.097, 12.799], [1.644, 8.371, 16.385], [0.493, 7.096, 15.491], [1.192, 1.875, 14.787], [2.855, 8.906, 14.801], [5.602, 6.972, 18.187], [2.103, 1.624, 18.195], [6.672, 8.178, 16.699], [1.602, 4.505, 15.488], [4.646, 1.671, 13.496], [10.319, 9.278, 13.491], [0.277, 1.915, 19.826], [7.831, 3.301, 12.842]]}, "run_times": ["melt and quench of 2 cells with the learned potential PET-MAD, 64 runs (162 atoms): 2,123 to 4,220 s each on 4 vCPUs (AMD EPYC, Intel Xeon).", "r²SCAN relaxation, 127 runs (162 atoms): 100 to 1,238 s each on 16 vCPUs (AMD EPYC, Intel Xeon).", "HSE06 single point, 4 runs (162 atoms): 411 to 592 s each on 16 vCPUs (AMD EPYC)."]}